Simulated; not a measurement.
{"material": "amorphous Sn₅₀Ga₄₀Mg₁₀ oxide", "family": "amorphous oxide semiconductors", "design": {"base": "Sn", "second": "Mg", "second_percent": 10, "third": "Ga", "third_percent": 40, "fourth": null, "fourth_percent": 0}, "nominal_atomic_percent": {"Ga": 14.81, "Mg": 3.7, "O": 62.96, "Sn": 18.52}, "method": "One cell of this glass, which learned potentials quenched from the melt and DFT then relaxed. One cell's values scatter about the glass's. Springs kept the hot anions from pairing. So fast a quench leaves more disorder than a real glass has, and the composition may really crystallise or unmix. VASP then calculated the cells in r²SCAN+rVV10 at one k-point, without spin. A cell counts as relaxed if no force is over 0.15 eV/Å. A learned potential proposes how the ions follow a strain or a field, and directions in which it slides are pinned. That can leave one cell's modulus a fifth too high. The moduli are Voigt's averages, an upper bound. Neighbours are counted within 1.32 times the cation's usual distance to its three nearest anions, and their means are over the cations. The mean bond length averages each kind of bond's median. The formation energy is from the elements' crystals and molecules, whose runs had their own cutoff and k-meshes, with no correction. The electrons' responses are plain r²SCAN's. ε∞ is from our DFT code, by perturbation theory on a 3×3×3 mesh, with the cells as VASP had relaxed them. The ions' part of κ is VASP's, with Born charges from a finite field at one k-point. The spectrum is VASP's, of independent electrons on a 3×3×3 mesh, with the empty bands raised by HSE06's shift. Tauc's line is fitted where α is 30,000 to 200,000 per cm, and no gap is given where it ends well below the cells' lowest transitions. The index is at 633 nm, from our DFT code's ε∞, with that spectrum's dispersion.", "check_against_measurements": {"summary": "Against measurements on dense films and bulk glasses of oxides and oxynitrides, this method's mean error, and its root-mean-square error in a change, were: density 1% low and 5% (45 cases); Young's modulus 18% low and 21% (29 cases); index 1% high and 3% (34 cases); dielectric constant κ 3% low and 37% (76 cases); Tauc gap 13% low and 23% (31 cases, and 1 with no value). Over amorphous materials of all sorts, they were 1% high and 2% for 50 bond lengths, and 1% high and 13% for 53 coordination numbers. No formation energy or thermal conductivity was compared. Those cases had ε∞ from VASP's finite field at one k-point, so the index and κ with our DFT code's ε∞ haven't been compared with measurements.", "properties": {"density": {"bar": "met", "least_change_taken_as_resolved": "12%"}, "Young's modulus": {"bar": "missed, with an error in a change of 21% (23% among films), against a bar of 11% and 64% for predicting no change", "least_change_taken_as_resolved": "26%"}, "refractive index": {"bar": "missed, with an error in a change of 4.1% among films, against a bar of 3.5% and 19% for predicting no change", "least_change_taken_as_resolved": "7%"}, "dielectric constant κ": {"bar": "missed, with an error in a change of 37% (45% among films), against a bar of 15% and 90% for predicting no change", "least_change_taken_as_resolved": "57%"}, "mean bond length": {"bar": "missed, with an error in a change of 2.7% among films, against a bar of 2% and 22% for predicting no change", "least_change_taken_as_resolved": "4%"}, "mean coordination number": {"bar": "missed, with an error in a change of 13% (15% among films), against a bar of 10% and 69% for predicting no change", "least_change_taken_as_resolved": "17%"}}}, "atoms_in_the_cell": {"Ga": 16, "Mg": 3, "O": 65, "Sn": 19}, "density_g_per_cm3": 5.916, "youngs_modulus_gpa": 132.891, "mean_coordination": 5.395, "mean_bond_length_angstrom": 2.006, "formation_energy_ev_per_atom": -1.916, "static_dielectric_constant": 13.462, "refractive_index": 2.024, "bulk_modulus_gpa": 111.338, "shear_modulus_gpa": 51.07, "electronic_dielectric_constant": 3.942, "hse06_gap_between_levels_at_gamma_ev": 2.807, "failures": [], "structure_from_the_learned_potential": {"cubic_cell_side_angstrom": 10.812, "positions_angstrom": {"Ga": [[4.034, 8.645, 4.993], [3.477, 2.346, 7.665], [8.516, 4.813, 0.911], [1.008, 4.526, 8.154], [1.41, 2.099, 10.01], [6.725, 10.08, 0.393], [0.36, 8.849, 4.213], [9.636, 0.404, 9.506], [2.036, 10.097, 6.457], [2.965, 4.944, 0.012], [4.762, 7.174, 7.82], [10.557, 2.905, 1.584], [10.137, 9.292, 6.942], [6.573, 5.184, 8.094], [9.22, 3.357, 9.008], [10.8, 5.388, 3.964]], "Mg": [[2.224, 6.612, 5.998], [8.41, 3.887, 4.153], [5.452, 10.024, 7.337]], "O": [[3.742, 4.053, 3.377], [9.651, 3.602, 0.088], [8.693, 10.077, 10.602], [2.112, 8.475, 5.163], [5.814, 10.662, 9.449], [1.23, 10.005, 2.662], [4.293, 3.761, 0.838], [9.998, 4.285, 2.681], [0.157, 7.067, 3.172], [3.609, 0.53, 1.081], [2.063, 1.143, 6.856], [4.887, 9.084, 0.676], [7.211, 10.329, 2.284], [4.24, 2.353, 5.807], [6.953, 7.66, 3.975], [6.628, 1.258, 0.451], [5.454, 8.195, 6.357], [0.237, 0.676, 10.634], [5.218, 5.478, 6.856], [7.345, 3.865, 9.024], [1.793, 5.281, 4.495], [4.094, 6.773, 4.679], [2.427, 3.795, 7.026], [7.575, 3.541, 2.074], [0.377, 10.42, 5.551], [1.509, 2.503, 1.139], [6.764, 5.44, 0.737], [9.465, 6.385, 0.632], [4.861, 2.955, 8.712], [2.343, 9.346, 10.674], [8.433, 1.705, 9.262], [6.316, 10.758, 4.892], [0.768, 5.968, 7.02], [1.858, 5.254, 1.542], [7.934, 1.975, 4.193], [10.611, 8.672, 0.595], [2.912, 1.256, 9.284], [0.23, 2.585, 8.509], [4.003, 9.028, 8.558], [9.876, 4.927, 8.4], [9.603, 9.501, 3.246], [9.518, 1.381, 1.984], [6.054, 6.733, 9.077], [3.895, 10.291, 6.027], [4.853, 6.268, 2.096], [0.603, 2.816, 5.016], [10.031, 0.106, 7.789], [6.588, 4.822, 4.126], [4.222, 9.757, 3.495], [1.969, 3.962, 9.678], [7.637, 6.119, 6.812], [9.479, 5.185, 5.153], [7.203, 8.209, 0.247], [2.797, 1.56, 3.705], [1.208, 9.106, 7.818], [10.152, 7.925, 5.688], [5.362, 2.002, 2.884], [3.71, 6.554, 10.364], [2.463, 7.659, 2.099], [9.365, 7.968, 8.305], [9.082, 2.415, 6.574], [1.002, 6.695, 10.044], [3.022, 6.782, 7.736], [6.384, 1.011, 7.343], [8.472, 9.985, 5.877]], "Sn": [[2.535, 3.263, 5.035], [5.54, 7.055, 0.266], [6.196, 6.397, 5.307], [0.642, 6.912, 1.2], [9.042, 8.008, 10.268], [3.408, 2.332, 1.957], [0.122, 1.601, 6.563], [3.06, 9.525, 1.867], [6.44, 1.915, 9.231], [2.215, 7.951, 9.137], [3.885, 10.469, 10.013], [7.769, 1.068, 5.972], [5.745, 4.442, 2.314], [3.094, 6.0, 3.046], [10.399, 10.425, 1.558], [7.747, 9.408, 4.048], [9.633, 6.283, 6.861], [7.371, 1.536, 2.307], [4.55, 0.813, 4.496]]}}, "structure_relaxed_by_dft": {"cubic_cell_side_angstrom": 10.797, "positions_angstrom": {"Ga": [[4.032, 8.637, 4.987], [3.485, 2.368, 7.654], [8.498, 4.788, 0.901], [1.004, 4.546, 8.144], [1.415, 2.094, 9.986], [6.712, 10.064, 0.405], [0.359, 8.831, 4.204], [9.622, 0.4, 9.494], [2.033, 10.09, 6.442], [2.97, 4.936, 0.008], [4.761, 7.176, 7.819], [10.545, 2.889, 1.577], [10.114, 9.281, 6.93], [6.551, 5.17, 8.105], [9.21, 3.348, 8.983], [10.781, 5.373, 3.963]], "Mg": [[2.237, 6.586, 5.984], [8.393, 3.884, 4.14], [5.464, 10.01, 7.319]], "O": [[3.742, 4.05, 3.367], [9.647, 3.579, 0.074], [8.674, 10.059, 10.596], [2.107, 8.458, 5.161], [5.828, 10.633, 9.435], [1.234, 9.995, 2.66], [4.301, 3.751, 0.832], [9.978, 4.28, 2.666], [0.163, 7.058, 3.169], [3.612, 0.534, 1.071], [2.059, 1.163, 6.834], [4.883, 9.072, 0.675], [7.184, 10.309, 2.293], [4.251, 2.368, 5.8], [6.976, 7.615, 3.972], [6.605, 1.272, 0.457], [5.46, 8.185, 6.338], [0.245, 0.675, 10.624], [5.195, 5.462, 6.859], [7.337, 3.866, 9.049], [1.795, 5.272, 4.488], [4.088, 6.753, 4.678], [2.433, 3.82, 7.008], [7.561, 3.532, 2.08], [0.369, 10.414, 5.529], [1.523, 2.5, 1.14], [6.742, 5.417, 0.724], [9.454, 6.362, 0.619], [4.865, 2.985, 8.709], [2.341, 9.333, 10.652], [8.411, 1.692, 9.244], [6.305, 10.731, 4.893], [0.759, 5.982, 6.998], [1.856, 5.232, 1.548], [7.925, 1.971, 4.194], [10.606, 8.651, 0.586], [2.927, 1.252, 9.257], [0.228, 2.586, 8.482], [4.006, 9.019, 8.534], [9.851, 4.942, 8.393], [9.58, 9.476, 3.231], [9.496, 1.366, 1.982], [6.07, 6.748, 9.077], [3.895, 10.289, 6.024], [4.855, 6.267, 2.102], [0.593, 2.83, 5.001], [10.016, 0.121, 7.768], [6.565, 4.804, 4.124], [4.215, 9.752, 3.485], [1.98, 3.947, 9.654], [7.614, 6.102, 6.806], [9.449, 5.174, 5.149], [7.206, 8.183, 0.293], [2.785, 1.559, 3.708], [1.197, 9.096, 7.805], [10.111, 7.914, 5.664], [5.353, 1.99, 2.889], [3.719, 6.549, 10.349], [2.457, 7.645, 2.078], [9.329, 7.971, 8.294], [9.059, 2.431, 6.57], [1.016, 6.657, 10.025], [3.014, 6.774, 7.725], [6.362, 1.031, 7.335], [8.45, 9.972, 5.879]], "Sn": [[2.532, 3.264, 5.029], [5.54, 7.045, 0.278], [6.178, 6.376, 5.307], [0.633, 6.882, 1.194], [9.022, 7.994, 10.261], [3.41, 2.325, 1.956], [0.116, 1.611, 6.541], [3.056, 9.513, 1.858], [6.428, 1.92, 9.235], [2.205, 7.941, 9.122], [3.892, 10.45, 9.994], [7.755, 1.07, 5.971], [5.73, 4.432, 2.311], [3.091, 6.001, 3.042], [10.388, 10.403, 1.558], [7.734, 9.381, 4.046], [9.605, 6.279, 6.846], [7.356, 1.529, 2.309], [4.545, 0.82, 4.501]]}}, "run_times": ["r²SCAN response to a field in our DFT code, 4 runs (97 to 103 atoms): 25 to 42 s each on one H100."]}